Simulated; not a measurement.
{"formula": "RbVO(PO4)", "space_group": "P2_12_12_1", "property": "surface energy and band edges", "of": {"face": "(1 0 0)", "termination": "O, with 2 O at 0.65 Å beneath it as cut"}, "method": {"name": "r²SCAN+U (U = 1 eV on V) on a slab", "program": "dft", "known_error": "Magnets with a gap are untested, and on ten faces of other crystals ionisation energies were on average 0.8 eV too low in r²SCAN and 0.4 eV off in HSE06, and up to 1.7 and 1.1 too low. No slab in those tests had a U."}, "notes": ["The slab was started in the crystal's magnetic order, and no other was tried at the face.", "The band edges are the crystal's own, and leave out the face's states in the gap.", "The moments are sizes, for each element's outermost atoms, however deep those lie. Each is within a sphere whose radius is about 0.4 of its atom's shortest bond, so a change in that bond at the face changes the value by that alone.", "The cut isn't flat, but goes round some atoms.", "The cut breaks 15.1 Rb–O (2.86 to 3.56 Å) and 3.0 V–O (1.99 Å) bonds per nm², for the two new faces together.", "In the slab's middle, the orbitals that have a U started from the crystal's own filling. Near its faces they went on from a thinner slab's, which had started from that too. The free atoms were slightly shaken. The outer ions' other fillings weren't searched, and one may lie lower.", "The slab is bare and stoichiometric. A learned potential (PET-OMat) chose its cut and starting positions, from which r²SCAN+U relaxed it, with its middle held. A reconstruction may have been missed.", "The remaining notes are on the crystal's structure and ground state.", "A real form can lie above another if it is made at high pressure or temperature. DFT can also misrank two forms, as r²SCAN puts rutile above anatase, and hcp Co above bcc.", "r²SCAN+U can choose the wrong magnetic order, or give one to a crystal that really has none.", "A U can give moments to a compound with one d electron that really has none, as it does the metal SrVO₃, and VO₂, whose ions really pair."], "caution": "The crystal's structure or ground state is in some doubt; see the notes after the results.", "values": {"surface_energy_J_per_m2": 0.47, "ionisation_energy_eV": 5.91, "electron_affinity_eV": 3.21, "gap_at_face_eV": 2.27, "filled_surface_states_above_valence_top_eV": 0.17, "empty_surface_states_below_conduction_bottom_eV": 0.26, "tensile_surface_stress_averaged_over_directions_N_per_m": -0.1, "outer_atoms_move_out_from_slab_middle_A": {"O": -0.28}, "moment_within_spheres_of_topmost_atoms_μB": {"V": 0.69}, "their_moment_within_spheres_in_the_crystal_μB": {"V": 0.71}}, "structure": {"cell": {"a": 7.622, "b": 7.925, "c": 8.335}, "sites": [["Rb", "4a", 0.1204, 0.045, 0.2725], ["V", "4a", 0.1119, 0.4625, 0.621], ["P", "4a", 0.1249, 0.3197, 0.9036], ["O", "4a", 0.0203, 0.93, 0.6752], ["O", "4a", 0.0619, 0.1405, 0.9352], ["O", "4a", 0.0682, 0.3318, 0.4811], ["O", "4a", 0.1886, 0.3933, 0.0639], ["O", "4a", 0.232, 0.669, 0.272]], "relaxed_in": "r²SCAN+U (U = 1 eV on V)", "starting_structure": "a measured one from the Crystallography Open Database", "slab": {"atoms": 96, "thickness_A": 22.9, "surface_cell": {"a": 7.93, "b": 8.34, "gamma": 90.0}}}, "ground_state": {"method": "r²SCAN+U", "program": "dft", "energy_above_hull_meV_per_atom": 22, "magnetic_order": "ferromagnetic", "kind_of_order_is_decided_in_this_method": false}, "notes_on_the_results": {"notes": ["A calculation of the band edges in HSE06 failed.", "The remaining notes are on the crystal's structure and ground state.", "The crystal lies 22 meV per atom above another structure of this formula, one built by analogy with a form of RbTiPO₅, in space group Pna2_1.", "The magnetic order is undecided, since the lowest states are too close to rank with confidence.", "The gap depends on the order: in r²SCAN+U and on the same k-points, another state, with opposed spins and no net moment, has a gap that is 0.08 eV wider."]}, "run_times": {"this_property": ["The learned potential PET-OMat, first guess at the structure, which DFT may not use (32 atoms): 10 s on 4 vCPUs (Intel Xeon).", "The learned potential PET-OMat, screening and relaxations of candidate slabs, 5 runs: from 1.9 min (at most 96 atoms, 1 face) to 9.9 min (at most 96 atoms, 12 faces) on 16 vCPUs (Intel Xeon), summing to 21 min.", "r²SCAN+U relaxation in a fixed cell, 10 runs (spin-polarised): from 53 s (32 atoms, 36 k-points, 6 steps) to 7.8 min (96 atoms, 6 k-points, cell with vacuum, 9 steps) on 16 vCPUs (Intel Xeon), summing to 36 min.", "r²SCAN+U single point, 13 runs (spin-polarised): from 19 s (32 atoms, 3×3×3 k-mesh) to 2.9 min (96 atoms, 9 k-points, cell with vacuum) on 16 vCPUs (Intel Xeon), summing to 19 min.", "r²SCAN+U single point with band energies, 4 runs (spin-polarised): from 22 s (32 atoms, 3×3×3 k-mesh, bands at 1 k-point) to 6.8 min (96 atoms, 9 k-points, bands at 20 k-points, cell with vacuum) on 16 vCPUs, summing to 16 min.", "HSE06 single point with band energies (32 atoms, 3×3×3 k-mesh, bands at 1 k-point, spin-polarised): 92 s on 16 vCPUs (Intel Xeon).", "HSE06 single point, unfinished, 3 runs (64 atoms, 4 k-points, spin-polarised, cell with vacuum): 5.0 to 13 h each on 16 vCPUs (Intel Xeon), summing to 24 h.", "Together these used 405 vCPU-hours.", "These runs were for 4 cuts of its faces together."]}}